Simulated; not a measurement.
{"material": "Ba on InAs(001)", "family": "semiconductors under one contact", "design": {"semiconductor": "InAs", "face": "(001)", "contact": "Ba"}, "name": "Ba on InAs(001)", "semiconductor": "InAs", "semiconductor_face": "(001)", "contact": "Ba", "contact_structure": "bcc", "contact_space_group": "Im-3m", "spin": "none, so any magnetic order is left out", "terminating_element": null, "segregated_element": null, "method": "Periodic cells of alternating semiconductor and contact, each with two interfaces and its own orientation of the contact, which takes the strain. The learned potential PET-MAD chose each cell's endings and arrangement. Our DFT code then relaxed all but the semiconductor's middle in r²SCAN (PAW, 480 eV). A barrier joins r²SCAN's Fermi level to the bulk's HSE06 band edges through the electrostatic potential in that middle, with spin–orbit coupling in the valence edge. It and the interface energy are means of the cell's two interfaces. The interface energy is against the bulk semiconductor and the strained contact, whose strain energy is the learned potential's, at the chemical potentials given, which are in the middle of any range that is left free, and against the pure element for any added atoms. That with no reservoir has each cell at the potentials that favour it least, of those that the two crystals allow. A relaxation has settled once its forces are under 0.12 eV/Å and the next step promises under 0.03 eV, or once they are under 0.35 eV/Å and two steps have gained under 0.03 eV.", "check_against_measurements": {"summary": "The calculated electron barriers were compared with 84 published values, for cleanly laid metals and a few silicides on 16 semiconductors, and their difference between two semiconductors under one contact was 0.42 eV off (root mean square), or 0.38 eV without two partly finished cases. Diamond, SiC, GaN and ZnO were then set aside, as their barriers had been 0.6 to 1.2 eV off in separate checks of changing the contact, and on the other eleven it was 0.30 eV off, against 0.58 eV for predicting none, with barriers that were 0.16 eV too low on average, and nearly 0.4 eV on ZnS, ZnTe and CdTe. The difference between two contacts on one III–V crystal was worse than predicting none, and so was that between two nitrides or other such compounds on Si or Ge. On Ge, counting a later comparison, six of the seven contacts that were calculated under 0.35 eV measure 0.49 to 0.60. The ordered alloys, InAs, GaSb, AlSb, AlP, BP, BAs, BeTe, CdSe, the polar faces of CdS, compound contacts on any of these but Si and Ge, hole barriers, interface energies and the effect of changing the face are unchecked.", "properties": {"electron barrier": {"bar": "missed, with an error in a change of 0.42 eV, against a bar of 0.40 and 1.50 for predicting no change, once two partly finished cases are counted", "least_change_taken_as_resolved": "0.45 eV"}}, "failed": {"a barrier's change between two contacts on one III–V crystal": "an error in a change of 0.22 eV, against a bar of 0.40 and 0.17 for predicting no change", "a barrier's change between two nitrides or other such compounds on Si or Ge": "an error in a change of 0.36 eV, against a bar of 0.40 and 0.26 for predicting no change"}}, "notes": ["arsenic's chemical potential is against its layers as r²SCAN relaxed them, which lie much further apart than in grey arsenic", "every interface is clean and at 0 K; the search lets the outer 3 to 4 Å of each crystal mix, which for a reactive metal can take up most or all of the contact, as that may be only 11 Å thick", "the search is short and can miss the lowest arrangement, and the barriers have no image lowering or band bending", "the k-mesh is shifted to leave out the zone's centre, so states at a band's very edge aren't sampled; a negative barrier means that the Fermi level lies in the band, and its size is rough", "VASP supplied the band edges' small steps from the k-mesh to the true extrema, and the spin–orbit shift"], "caution": "Some of these results are doubtful; see the notes after them.", "electron_barrier_eV": -0.68, "hole_barrier_eV": 0.93, "hse06_band_gap_eV": 0.25, "interface_energy_J_per_m2": -3.28, "interface_energy_with_no_reservoir_J_per_m2": -3.08, "values_are": "means over the cells", "cells_without_a_result": 0, "barrier_standard_error_eV": 0.14, "barrier_standard_error_is": "from the 0.14 eV by which such a contact's cells usually scatter", "chemical_potentials_against_the_elements_eV": {"In": -0.39, "As": -0.39, "Ba": 0.0}, "cells": [{"contact_face": "(100)", "contact_strains_percent": [-4.7, -4.7], "area_angstrom2": 93.3, "formula": "As46Ba27In40", "electron_barrier_eV": -0.68, "hole_barrier_eV": 0.93, "interface_energy_J_per_m2": -3.28, "rough_electron_barriers_at_the_semiconductors_upper_and_lower_faces_from_the_field_in_its_middle_eV": [-0.77, -0.6], "k_mesh": [4, 4, 1], "largest_force_eV_per_angstrom": 0.084, "relaxation_settled": true, "thickest_mixed_layer_angstrom": 7.9, "contact_atoms": 27, "contact_atoms_over_3.6_angstrom_from_the_semiconductors": 0, "structure_from_the_learned_potential": {"lattice_angstrom": [[4.319, 8.638, 0.0], [-8.638, 4.319, 0.0], [1.808, -3.7, 38.876]], "species": ["As", "As", "As", "As", "Ba", "Ba", "Ba", "Ba", "Ba", "As", "As", "Ba", "In", "In", "In", "In", "In", "Ba", "Ba", "Ba", "As", "As", "As", "As", "As", "In", "In", "In", "In", "In", "As", "As", "As", "As", "As", "In", "In", "In", "In", "In", "As", "As", "As", "As", "As", "In", "In", "In", "In", "In", "As", "As", "As", "As", "As", "In", "In", "In", "In", "In", "As", "As", "As", "As", "As", "In", "In", "In", "In", "In", "As", "As", "As", "As", "As", "In", "In", "In", "In", "In", "As", "As", "As", "As", "As", "Ba", "Ba", "Ba", "Ba", "In", "In", "In", "In", "Ba", "In", "As", "Ba", "Ba", "Ba", "Ba", "Ba", "As", "As", "As", "As", "Ba", "Ba", "Ba", "Ba", "Ba", "Ba", "Ba", "Ba"], "cartesian_positions_angstrom": [[-4.264, 5.234, -18.47], [-1.999, 9.776, -18.423], [0.396, 3.179, -17.836], [2.483, 7.658, -17.423], [-5.074, 5.983, -15.549], [-3.835, 10.001, -15.616], [0.773, 5.556, -15.591], [-0.238, 9.449, -15.337], [-0.169, 1.12, -15.112], [-2.045, 6.912, -14.737], [-6.31, 3.341, -14.067], [-2.7, 4.084, -13.107], [-6.61, 8.198, -12.963], [1.766, 9.22, -12.613], [-3.639, 7.524, -12.541], [-5.769, 5.436, -12.207], [-0.814, 10.552, -11.602], [-4.458, 10.906, -11.496], [-0.1, 6.541, -11.406], [-0.048, 2.112, -10.638], [-2.299, 8.619, -10.304], [2.128, 4.379, -10.152], [-6.344, 3.996, -10.049], [-2.112, 4.458, -10.037], [2.085, 8.475, -9.962], [-4.388, 8.51, -8.555], [-4.203, 4.349, -8.467], [-0.076, 8.759, -8.43], [-0.045, 4.497, -8.347], [-4.365, 12.781, -8.234], [-0.012, 10.864, -6.891], [-4.318, 6.469, -6.912], [-4.317, 10.605, -6.879], [0.016, 2.174, -6.948], [-0.002, 6.606, -6.863], [2.16, 6.478, -5.344], [-2.16, 2.16, -5.344], [-2.16, 6.478, -5.344], [-2.16, 10.797, -5.344], [-6.478, 6.478, -5.344], [2.16, 8.638, -3.818], [-2.16, 4.319, -3.818], [-2.16, 8.638, -3.818], [-6.478, 4.319, -3.818], [2.16, 4.319, -3.818], [-4.319, 8.638, -2.29], [0.0, 0.0, -2.29], [0.0, 4.319, -2.29], [0.0, 8.638, -2.29], [-4.319, 4.319, -2.29], [-4.319, 10.797, -0.764], [0.0, 2.16, -0.764], [0.0, 6.478, -0.764], [-4.319, 2.16, -0.764], [-4.319, 6.478, -0.764], [-2.16, 6.478, 0.764], [-2.16, 10.797, 0.764], [-6.478, 6.478, 0.764], [2.16, 6.478, 0.764], [-2.16, 2.16, 0.764], [-2.16, 8.638, 2.29], [-6.478, 4.319, 2.29], [2.16, 4.319, 2.29], [2.16, 8.638, 2.29], [-2.16, 4.319, 2.29], [0.0, 4.319, 3.818], [0.0, 8.638, 3.818], [-4.319, 4.319, 3.818], [-4.319, 8.638, 3.818], [4.319, 8.638, 3.818], [0.0, 6.478, 5.344], [-4.319, 2.16, 5.344], [-4.319, 6.478, 5.344], [-4.319, 10.797, 5.344], [0.0, 2.16, 5.344], [-6.508, 6.511, 6.82], [2.252, 6.566, 6.914], [-2.131, 2.071, 6.873], [-2.155, 6.451, 6.813], [-2.239, 10.783, 6.855], [2.174, 4.365, 8.487], [-2.163, 8.619, 8.487], [-6.491, 4.299, 8.5], [-2.117, 4.281, 8.564], [2.279, 8.672, 8.658], [-4.381, 2.22, 9.553], [-0.042, 6.456, 9.571], [-4.319, 6.43, 9.598], [0.183, 2.275, 9.936], [-3.572, 11.671, 10.555], [-5.631, 9.349, 11.106], [-2.58, 9.041, 11.309], [-2.251, 4.281, 11.762], [1.908, 8.54, 11.912], [0.653, 5.028, 12.82], [-7.798, 4.574, 12.818], [-5.186, 2.602, 14.025], [-5.675, 6.662, 13.961], [-1.739, 7.25, 14.215], [-5.121, 10.81, 14.504], [-0.902, 2.494, 14.38], [1.117, 8.61, 15.072], [-2.761, 9.8, 16.564], [-3.517, 4.971, 16.454], [0.91, 2.812, 17.077], [-4.676, 7.793, 18.007], [-0.103, 5.901, 17.164], [-2.314, 12.773, 17.648], [1.906, 10.581, 17.372], [0.498, 2.852, 20.483], [-3.34, 4.765, 19.971], [3.174, 7.181, 20.347], [-1.314, 9.229, 19.917]]}, "structure_relaxed_in_r2scan": {"lattice_angstrom": [[4.319, 8.638, 0.0], [-8.638, 4.319, 0.0], [1.787, -3.708, 38.868]], "species": ["As", "As", "As", "As", "Ba", "Ba", "Ba", "Ba", "Ba", "As", "As", "Ba", "In", "In", "In", "In", "In", "Ba", "Ba", "Ba", "As", "As", "As", "As", "As", "In", "In", "In", "In", "In", "As", "As", "As", "As", "As", "In", "In", "In", "In", "In", "As", "As", "As", "As", "As", "In", "In", "In", "In", "In", "As", "As", "As", "As", "As", "In", "In", "In", "In", "In", "As", "As", "As", "As", "As", "In", "In", "In", "In", "In", "As", "As", "As", "As", "As", "In", "In", "In", "In", "In", "As", "As", "As", "As", "As", "Ba", "Ba", "Ba", "Ba", "In", "In", "In", "In", "Ba", "In", "As", "Ba", "Ba", "Ba", "Ba", "Ba", "As", "As", "As", "As", "Ba", "Ba", "Ba", "Ba", "Ba", "Ba", "Ba", "Ba"], "cartesian_positions_angstrom": [[-4.284, 5.23, -18.485], [-2.007, 9.769, -18.428], [0.41, 3.19, -17.85], [2.497, 7.684, -17.468], [-5.072, 5.932, -15.562], [-3.841, 9.998, -15.626], [0.77, 5.608, -15.576], [-0.242, 9.428, -15.334], [-0.199, 1.115, -15.146], [-2.083, 6.908, -14.763], [-6.305, 3.294, -14.036], [-2.656, 4.078, -13.074], [-6.798, 8.142, -12.926], [1.769, 9.187, -12.62], [-3.687, 7.501, -12.534], [-5.81, 5.432, -12.234], [-0.769, 10.583, -11.547], [-4.441, 10.887, -11.477], [-0.087, 6.523, -11.395], [-0.088, 2.117, -10.623], [-2.246, 8.599, -10.281], [2.115, 4.382, -10.106], [-6.33, 4.01, -10.028], [-2.118, 4.459, -9.96], [2.098, 8.451, -9.942], [-4.362, 8.502, -8.585], [-4.212, 4.356, -8.451], [-0.1, 8.795, -8.476], [-0.03, 4.511, -8.305], [-4.323, 12.773, -8.263], [-0.003, 10.868, -6.857], [-4.319, 6.48, -6.883], [-4.321, 10.6, -6.858], [0.01, 2.172, -6.918], [0.004, 6.647, -6.839], [2.16, 6.478, -5.344], [-2.16, 2.16, -5.344], [-2.16, 6.478, -5.344], [-2.16, 10.797, -5.344], [-6.478, 6.478, -5.344], [2.16, 8.638, -3.818], [-2.16, 4.319, -3.818], [-2.16, 8.638, -3.818], [-6.478, 4.319, -3.818], [2.16, 4.319, -3.818], [-4.319, 8.638, -2.29], [0.0, 0.0, -2.29], [0.0, 4.319, -2.29], [0.0, 8.638, -2.29], [-4.319, 4.319, -2.29], [-4.319, 10.797, -0.764], [0.0, 2.16, -0.764], [0.0, 6.478, -0.764], [-4.319, 2.16, -0.764], [-4.319, 6.478, -0.764], [-2.16, 6.478, 0.764], [-2.16, 10.797, 0.764], [-6.478, 6.478, 0.764], [2.16, 6.478, 0.764], [-2.16, 2.16, 0.764], [-2.16, 8.638, 2.29], [-6.478, 4.319, 2.29], [2.16, 4.319, 2.29], [2.16, 8.638, 2.29], [-2.16, 4.319, 2.29], [0.0, 4.319, 3.818], [0.0, 8.638, 3.818], [-4.319, 4.319, 3.818], [-4.319, 8.638, 3.818], [4.319, 8.638, 3.818], [0.0, 6.478, 5.344], [-4.319, 2.16, 5.344], [-4.319, 6.478, 5.344], [-4.319, 10.797, 5.344], [0.0, 2.16, 5.344], [-6.506, 6.478, 6.844], [2.264, 6.573, 6.944], [-2.141, 2.077, 6.877], [-2.154, 6.449, 6.826], [-2.239, 10.797, 6.875], [2.183, 4.361, 8.494], [-2.185, 8.637, 8.465], [-6.541, 4.282, 8.502], [-2.107, 4.286, 8.531], [2.257, 8.696, 8.605], [-4.357, 2.236, 9.571], [-0.044, 6.462, 9.561], [-4.338, 6.402, 9.621], [0.177, 2.224, 9.95], [-3.516, 11.533, 10.695], [-5.611, 9.36, 11.102], [-2.403, 8.928, 11.273], [-2.258, 4.287, 11.745], [1.938, 8.527, 11.939], [0.648, 5.04, 12.763], [-7.784, 4.548, 12.884], [-5.159, 2.595, 13.992], [-5.644, 6.648, 13.981], [-1.687, 7.223, 14.208], [-5.146, 10.809, 14.518], [-0.882, 2.484, 14.375], [1.136, 8.626, 15.087], [-2.763, 9.758, 16.501], [-3.526, 4.976, 16.465], [0.921, 2.8, 17.07], [-4.676, 7.78, 18.001], [-0.095, 5.886, 17.178], [-2.324, 12.751, 17.611], [1.937, 10.602, 17.372], [0.48, 2.837, 20.483], [-3.364, 4.75, 19.975], [3.157, 7.186, 20.363], [-1.342, 9.218, 19.907]]}}], "notes_on_the_results": {"notes": ["in cell 1 the two interfaces together are rich in the semiconductor's anions, as the search could choose among a face's endings and add atoms; a real contact with fewer to draw on could have another barrier", "in cell 1 none of the contact's atoms is clear of the semiconductor's, so the Fermi level is the reacted layer's, which needn't be a metal", "at electron barriers under 0.11 eV the Fermi level is inside r²SCAN's own conduction band, whose electrons may hold the barrier up", "in its cell the two crystals have mixed, so the interface isn't abrupt: the barrier there is that of the mixed layer found, and not of the contact's own crystal and face, and the interface energy includes the heat of that reaction, as far as this thin cell and short search let it go", "the search could add or remove atoms at the chemical potentials given, as if from a reservoir, and the interface energy includes what that gained; had the two crystals been their only source, with pure elements left over, the same cells would give −3.08 J/m², or less if those elements reacted in turn"]}, "run_times": ["structure search with the learned potential PET-MAD, 2 runs (113 to 134 atoms): 718 to 764 s each on 16 vCPUs (AMD EPYC).", "r²SCAN relaxation in our DFT code (113 atoms): 119 s on 16 vCPUs (AMD EPYC).", "r²SCAN single point in our DFT code (113 atoms): 347 s on 60 vCPUs (Intel Xeon)."]}